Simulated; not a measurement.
{"subject": "A step of wet etching: the Si–O bond of Si(OH)₃–OSi(OSiH₃)₃, attacked in water by HF₂⁻, with 3 further water molecules", "context": "The cluster is a free molecule that stands for one site of SiO₂, with no lattice to hold it. The etchant is met in buffered and dilute HF. Clusters and etchants are crossed systematically, so this needn't be a workable etch, and one step's rate isn't a film's etch rate.", "cluster_smiles": "O[Si:1](O)(O)[O:2][Si](O[SiH3])(O[SiH3])O[SiH3]", "etchant_smiles": "[F-:3].F", "numbered_atoms": "1 is the centre, 2 leaves it, and 3 or an atom like it attacks. Protons on N, O, S and halogens are free to move, so the names are of the starting forms.", "total_charge": -1, "method": {"search": "A learned potential (OrbMol-v2), with a correction for the solvent that we fitted to DFT, searched at random for the complexes, intermediates and saddles, with protons passing directly or by way of the other molecules. It kept only paths on which the named etchant breaks the named bond, though a water may bind the centre too, and which leave the cluster's other bonds whole. So an attack by another of the molecules, on another bond or on a capping group may be faster. Most of that search ran on a quicker network that we taught to copy the potential, which then refined the lowest. All structures are closed shells, so no path by way of radicals, or of the solid's own electrons and holes, was searched.", "structures_and_vibrations": "B3LYP-D4 in PySCF, in a C-PCM continuum of water with SMD's radii (but at least 2 Å for metals), then converged the lowest candidates, followed each saddle downhill to both its ends by relaxations in short steps, and gave the vibrations, by differences of its forces. Its basis is def2-SVP on H to F, and def2-TZVP on heavier atoms without the main groups' f functions, with diffuse functions on N, chalcogens and halogens. Every structure, vibration and energy here is from DFT or beyond. ", "energies": "Final energies are single points by PySCF, in the def2-TZVPD basis with density fitting, in SMD's continuum of water at 25 °C, with SMD18's radii for Br and I and at least 2 Å for each metal. Elements past Kr have def2's scalar-relativistic core potentials, and there is no other relativity, no spin–orbit coupling and no counterpoise correction. The second continuum is C-PCM, with 1.2 times the van der Waals radii (1.32 Å for H, and at least 2.4 Å for metals) and no surface tensions. The values in a vacuum are on the same structures. There most ions with two or more negative charges don't bind their last electrons, which only the basis holds in. CCSD(T) is a composite estimate of its basis limit in a vacuum, with ωB97M-V's solvation energy added: Hartree–Fock in quadruple zeta, MP2's correlation extrapolated from triple and quadruple zeta (both by PySCF), and Psi4's DLPNO-CCSD(T) less its local MP2 in triple zeta, with its normal cut-offs, but for a tight one on pairs and looser ones on triples. The bases are jun-cc-pV(n+d)Z for H, B to F and Al to Cl, cc-pwCVnZ for the d block, and aug-cc-pwCVnZ less its highest diffuse shell for the heavier p block, with core potentials from Cu on. The d block's outer cores and the heavier p block's d shells are correlated, and other cores are frozen. On 14 small reactions of ours, the local approximation was 0.014 eV (0.6% of their mean size) from canonical CCSD(T) on average, and at most 0.04 eV (3%), and bound every complex a little too weakly.", "charges_and_bond_orders": "Charges, Wiberg's bond orders (both in intrinsic atomic orbitals) and frontier levels are ωB97M-V's in SMD. Atoms are numbered by their lines in that point's own structure, and angles are in degrees.", "free_energies": "A free energy adds to each method's energy the zero-point and thermal terms of a rigid rotor and harmonic oscillator, with Grimme's free-rotor entropy for soft modes, at 1 mol/L. Each state is the lowest arrangement that was found for it, with no symmetry number or entropy of conformers, so values are for one bond. Changes of conformer and of hydrogen bonds, the moves of protons away from an intermediate's centre or within the reactants' and products' complexes, and a metal's uptake of water are all taken to be fast.", "barriers_and_rates": "The barrier is the largest rise in free energy along the path, from the separate reactants, their complex, or any intermediate that is reached before that rise's top. B3LYP-D4, with estimated thermal terms, judges which minima off the path are so reached. But where such a minimum seemed deep enough to raise the barrier, and its way in lay within about 30 kJ/mol of that top, ωB97M-V at 25 °C settles it for all methods. Every method's barrier is along the path that is lowest by ωB97M-V, which needn't be its own lowest. Rates are Eyring's, with no tunnelling or recrossing. The continuum is that of pure water at 25 °C at every temperature, which is a rough stand-in for a hot or concentrated bath, and its own entropy is counted in the energy. Bringing molecules together costs a gas's entropy here, so a barrier from the separate reactants probably grows too fast with temperature, by roughly 15 kJ/mol in 100 K, and these rates give no reliable activation energy."}, "known_errors": "These calculations missed their check against measurements, in every method. On 31 measured rates of molecules in water, ωB97M-V's barriers are 13 kJ/mol (17%) off on average, which is over a hundredfold in rate. It orders 49 of 53 clearly different pairs of molecules' rates rightly, but its differences are about as far off as the measured ones are large. Against 19 etch rates of Si, Ge and their compounds, each taken as one site's barrier, it's 27 kJ/mol (30%) off, and orders only 16 of 21 clear pairs rightly, so it doesn't predict selectivities. Its 22 activation energies are 30 kJ/mol (51%) too low on average. No molecule tested an oxidation, fluoride's attack on Si, or any bond of Si or Ge but Si–O, and nothing tested HfO₂, ZrO₂, a low-k film or any III–V compound but AlN. For Si–O bonds, ωB97M-V's barriers are 13 kJ/mol (19%) too high on average for four methylsiloxanes with H₃O⁺ and OH⁻, but 30 (30%) too low against six etch rates of silica. In our own tests, three new searches in place of the one, with an earlier and less thorough way of following them up, moved 102 barriers by 4 kJ/mol (6%) on average, 13 of them by over 10, and by at most 26. Converging and vibrating the structures again in a triple-zeta basis on every atom moved 21 smaller cases' barriers by 1.2 kJ/mol (1.4%) on average, and by at most 4. The forces leave out the grid's response. Adding it, on a finer grid, moved 34 structures' free energies by 0.3 kJ/mol on average (0.4% of a typical barrier), and by at most 3.", "separate_reactants": {"about": "The zero of every level is the cluster alone at 1 mol/L, and the etchant together with its waters at 1 mol/L, each in the continuum. The etchant's waters are arranged as in a further search, for forms with fewer hydrogen bonds, whose softer vibrations lower the free energy. ", "cluster": {"centre": "Si2", "centre's_charge": 1.96, "centre's_neighbours": [{"atoms": "Si2–O5", "group": "O(Si), which leaves", "length_ang": 1.629, "bond_order": 0.7, "charge": -1.02, "hydrogen_bonds_accepted": 0}, {"atoms": "Si2–O1", "group": "OH", "length_ang": 1.63, "bond_order": 0.77, "charge": -0.9, "hydrogen_bonds_accepted": 0, "angle_from_the_leaving_atom": 112}, {"atoms": "Si2–O3", "group": "OH", "length_ang": 1.629, "bond_order": 0.77, "charge": -0.9, "hydrogen_bonds_accepted": 0, "angle_from_the_leaving_atom": 112}, {"atoms": "Si2–O4", "group": "OH", "length_ang": 1.637, "bond_order": 0.74, "charge": -0.9, "hydrogen_bonds_accepted": 0, "angle_from_the_leaving_atom": 103}], "highest_filled_eV": -11.056, "lowest_empty_eV": 0.584}, "etchant_with_its_waters": {"molecules": "HF₂⁻ + 3 H₂O", "highest_filled_eV": -11.33, "imaginary_modes_counted_as_real_per_cm": ["52i"]}}, "mechanism": "associative: the centre takes a new group, and the bond breaks afterwards", "lowest_path_found": [{"point": "the reactants' complex", "molecules": "Si₅H₁₂O₇ + HF₂⁻ + 3 H₂O", "free_energy_at_25_C_kJ_per_mol": {"ωB97M-V": 18.2, "PBE0-D3(BJ)": 10.5, "r²SCAN-D4": 5.6, "LC-ωPBE-D3(BJ)": 22.1, "ωB97M-V in C-PCM": 11.1}, "energy_without_thermal_terms_by_ωB97M-V_kJ_per_mol": -64.6, "centre": "Si2", "centre's_charge": 1.94, "centre's_neighbours": [{"atoms": "Si2–O5", "group": "O(Si), which leaves", "length_ang": 1.639, "bond_order": 0.67, "charge": -1.01, "hydrogen_bonds_accepted": 0}, {"atoms": "Si2–O1", "group": "OH", "length_ang": 1.637, "bond_order": 0.74, "charge": -0.92, "hydrogen_bonds_accepted": 0, "angle_from_the_leaving_atom": 105}, {"atoms": "Si2–O3", "group": "OH", "length_ang": 1.624, "bond_order": 0.78, "charge": -0.94, "hydrogen_bonds_accepted": 0, "angle_from_the_leaving_atom": 109}, {"atoms": "Si2–O4", "group": "OH", "length_ang": 1.624, "bond_order": 0.78, "charge": -0.94, "hydrogen_bonds_accepted": 0, "angle_from_the_leaving_atom": 111}]}, {"point": "saddle 1", "what": "Between the two ends of its descents, Si2–F14 forms and H18 moves from F14 to O1.", "unstable_mode_per_cm": "161i", "that_mode_mostly_changes": ["Si2–F14"], "free_energy_at_25_C_kJ_per_mol": {"ωB97M-V": 57.5, "PBE0-D3(BJ)": 62.6, "r²SCAN-D4": 45.3, "LC-ωPBE-D3(BJ)": 69.1, "ωB97M-V in C-PCM": 60.2}, "energy_without_thermal_terms_by_ωB97M-V_kJ_per_mol": -44.5, "centre": "Si2", "centre's_charge": 1.92, "centre's_neighbours": [{"atoms": "Si2–O5", "group": "O(Si), which leaves", "length_ang": 1.649, "bond_order": 0.67, "charge": -1.01, "hydrogen_bonds_accepted": 0}, {"atoms": "Si2–O1", "group": "OH", "length_ang": 1.669, "bond_order": 0.68, "charge": -0.87, "hydrogen_bonds_accepted": 1, "angle_from_the_leaving_atom": 113}, {"atoms": "Si2–O3", "group": "OH", "length_ang": 1.643, "bond_order": 0.75, "charge": -0.91, "hydrogen_bonds_accepted": 0, "angle_from_the_leaving_atom": 118}, {"atoms": "Si2–O4", "group": "OH", "length_ang": 1.655, "bond_order": 0.71, "charge": -0.95, "hydrogen_bonds_accepted": 0, "angle_from_the_leaving_atom": 102}, {"atoms": "Si2–F14", "group": "F", "length_ang": 2.272, "bond_order": 0.18, "charge": -0.7, "hydrogen_bonds_accepted": 0, "angle_from_the_leaving_atom": 79}]}, {"point": "intermediate 1", "what": "an adduct", "molecules": "Si₅H₁₂O₇F⁻ + HF + 3 H₂O", "free_energy_at_25_C_kJ_per_mol": {"ωB97M-V": 33.8, "PBE0-D3(BJ)": 38.5, "r²SCAN-D4": 28.9, "LC-ωPBE-D3(BJ)": 40.6, "ωB97M-V in C-PCM": 22.4}, "energy_without_thermal_terms_by_ωB97M-V_kJ_per_mol": -63.5, "centre": "Si2", "centre's_charge": 1.9, "centre's_neighbours": [{"atoms": "Si2–O5", "group": "O(Si), which leaves", "length_ang": 1.757, "bond_order": 0.51, "charge": -1.01, "hydrogen_bonds_accepted": 1}, {"atoms": "Si2–O1", "group": "OH", "length_ang": 1.69, "bond_order": 0.66, "charge": -0.88, "hydrogen_bonds_accepted": 1, "angle_from_the_leaving_atom": 90}, {"atoms": "Si2–O3", "group": "OH", "length_ang": 1.68, "bond_order": 0.67, "charge": -0.88, "hydrogen_bonds_accepted": 0, "angle_from_the_leaving_atom": 90}, {"atoms": "Si2–O4", "group": "OH", "length_ang": 1.676, "bond_order": 0.7, "charge": -0.92, "hydrogen_bonds_accepted": 0, "angle_from_the_leaving_atom": 90}, {"atoms": "Si2–F13", "group": "F", "length_ang": 1.75, "bond_order": 0.48, "charge": -0.66, "hydrogen_bonds_accepted": 0, "angle_from_the_leaving_atom": 180}]}, {"point": "saddle 2", "what": "Between the two ends of its descents, H36 moves from F14 to O5.", "unstable_mode_per_cm": "120i", "that_mode_mostly_changes": ["F14–H36", "O5–H36"], "free_energy_at_25_C_kJ_per_mol": {"ωB97M-V": 33.1, "PBE0-D3(BJ)": 40.3, "r²SCAN-D4": 26.3, "LC-ωPBE-D3(BJ)": 41.5, "ωB97M-V in C-PCM": 32.7}, "energy_without_thermal_terms_by_ωB97M-V_kJ_per_mol": -52.6, "note": "By ωB97M-V, with the thermal terms, it lies under a neighbouring minimum, and so is no barrier from that side.", "centre": "Si2", "centre's_charge": 1.91, "centre's_neighbours": [{"atoms": "Si2–O5", "group": "OH(Si), which leaves", "length_ang": 1.913, "bond_order": 0.38, "charge": -0.91, "hydrogen_bonds_accepted": 0}, {"atoms": "Si2–O1", "group": "OH", "length_ang": 1.664, "bond_order": 0.71, "charge": -0.9, "hydrogen_bonds_accepted": 1, "angle_from_the_leaving_atom": 90}, {"atoms": "Si2–O3", "group": "OH", "length_ang": 1.673, "bond_order": 0.67, "charge": -0.88, "hydrogen_bonds_accepted": 0, "angle_from_the_leaving_atom": 84}, {"atoms": "Si2–O4", "group": "OH", "length_ang": 1.654, "bond_order": 0.74, "charge": -0.93, "hydrogen_bonds_accepted": 0, "angle_from_the_leaving_atom": 90}, {"atoms": "Si2–F13", "group": "F", "length_ang": 1.694, "bond_order": 0.51, "charge": -0.65, "hydrogen_bonds_accepted": 0, "angle_from_the_leaving_atom": 177}], "other_changing_bonds": [{"atoms": "O5–H36", "length_ang": 1.172, "bond_order": 0.44}, {"atoms": "F14–H36", "length_ang": 1.174, "bond_order": 0.38}], "other_imaginary_modes_counted_as_real_per_cm": ["9i"]}, {"point": "intermediate 2", "what": "an adduct", "molecules": "Si₅H₁₃O₇F + F⁻ + 3 H₂O", "free_energy_at_25_C_kJ_per_mol": {"ωB97M-V": 38.9, "PBE0-D3(BJ)": 45.5, "r²SCAN-D4": 32.1, "LC-ωPBE-D3(BJ)": 47.3, "ωB97M-V in C-PCM": 36.8}, "energy_without_thermal_terms_by_ωB97M-V_kJ_per_mol": -58.0, "centre": "Si2", "centre's_charge": 1.92, "centre's_neighbours": [{"atoms": "Si2–O5", "group": "OH(Si), which leaves", "length_ang": 2.016, "bond_order": 0.31, "charge": -0.88, "hydrogen_bonds_accepted": 0}, {"atoms": "Si2–O1", "group": "OH", "length_ang": 1.646, "bond_order": 0.75, "charge": -0.94, "hydrogen_bonds_accepted": 0, "angle_from_the_leaving_atom": 88}, {"atoms": "Si2–O3", "group": "OH", "length_ang": 1.667, "bond_order": 0.67, "charge": -0.88, "hydrogen_bonds_accepted": 0, "angle_from_the_leaving_atom": 82}, {"atoms": "Si2–O4", "group": "OH", "length_ang": 1.648, "bond_order": 0.75, "charge": -0.93, "hydrogen_bonds_accepted": 0, "angle_from_the_leaving_atom": 89}, {"atoms": "Si2–F13", "group": "F", "length_ang": 1.68, "bond_order": 0.52, "charge": -0.64, "hydrogen_bonds_accepted": 0, "angle_from_the_leaving_atom": 177}]}, {"point": "saddle 3", "what": "Between the two ends of its descents, Si2–O5 breaks.", "unstable_mode_per_cm": "108i", "that_mode_mostly_changes": ["Si2–O5"], "free_energy_at_25_C_kJ_per_mol": {"ωB97M-V": 44.1, "PBE0-D3(BJ)": 51.4, "r²SCAN-D4": 37.7, "LC-ωPBE-D3(BJ)": 54.5, "ωB97M-V in C-PCM": 39.0}, "energy_without_thermal_terms_by_ωB97M-V_kJ_per_mol": -44.0, "centre": "Si2", "centre's_charge": 1.94, "centre's_neighbours": [{"atoms": "Si2–O5", "group": "OH(Si), which leaves", "length_ang": 2.191, "bond_order": 0.23, "charge": -0.88, "hydrogen_bonds_accepted": 0}, {"atoms": "Si2–O1", "group": "OH", "length_ang": 1.639, "bond_order": 0.74, "charge": -0.9, "hydrogen_bonds_accepted": 1, "angle_from_the_leaving_atom": 86}, {"atoms": "Si2–O3", "group": "OH", "length_ang": 1.657, "bond_order": 0.69, "charge": -0.88, "hydrogen_bonds_accepted": 0, "angle_from_the_leaving_atom": 79}, {"atoms": "Si2–O4", "group": "OH", "length_ang": 1.633, "bond_order": 0.78, "charge": -0.93, "hydrogen_bonds_accepted": 0, "angle_from_the_leaving_atom": 87}, {"atoms": "Si2–F13", "group": "F", "length_ang": 1.659, "bond_order": 0.55, "charge": -0.63, "hydrogen_bonds_accepted": 0, "angle_from_the_leaving_atom": 176}], "other_imaginary_modes_counted_as_real_per_cm": ["9i"]}, {"point": "the products' complex", "molecules": "Si₄H₁₀O₄ + SiH₃O₃F + F⁻ + 3 H₂O", "free_energy_at_25_C_kJ_per_mol": {"ωB97M-V": 15.2, "PBE0-D3(BJ)": 12.1, "r²SCAN-D4": 1.0, "LC-ωPBE-D3(BJ)": 23.1, "ωB97M-V in C-PCM": 12.8}, "energy_without_thermal_terms_by_ωB97M-V_kJ_per_mol": -70.7, "centre": "Si2", "centre's_charge": 1.98, "centre's_neighbours": [{"atoms": "Si2–O5", "group": "OH(Si), which leaves", "length_ang": 3.535, "bond_order": 0, "charge": -0.9, "hydrogen_bonds_accepted": 1}, {"atoms": "Si2–O1", "group": "OH", "length_ang": 1.627, "bond_order": 0.76, "charge": -0.93, "hydrogen_bonds_accepted": 0}, {"atoms": "Si2–O3", "group": "OH", "length_ang": 1.623, "bond_order": 0.79, "charge": -0.95, "hydrogen_bonds_accepted": 0}, {"atoms": "Si2–O4", "group": "OH", "length_ang": 1.621, "bond_order": 0.78, "charge": -0.94, "hydrogen_bonds_accepted": 0}, {"atoms": "Si2–F13", "group": "F", "length_ang": 1.61, "bond_order": 0.61, "charge": -0.59, "hydrogen_bonds_accepted": 0}]}], "barrier": {"at_25_C_kJ_per_mol": {"ωB97M-V": 57.5, "PBE0-D3(BJ)": 62.6, "r²SCAN-D4": 45.3, "LC-ωPBE-D3(BJ)": 69.1, "ωB97M-V in C-PCM": 60.2}, "range_over_the_methods_kJ_per_mol": 23.8, "that_range_as_percent_of_ωB97M-V's_barrier": 41, "by_ωB97M-V_it_runs": "from the separate reactants to saddle 1", "its_parts_by_ωB97M-V_kJ_per_mol": {"energy_in_a_vacuum": -130.4, "the_continuum": 85.9, "zero_point_energy": 23.8, "thermal_enthalpy": -14.3, "minus_T_times_entropy": 92.5}, "the_same_rise_by_the_structures'_B3LYP-D4_kJ_per_mol": 66.3}, "rates": [{"celsius": 25, "barrier_by_ωB97M-V_kJ_per_mol": 57.5, "log10_of_the_rate_per_second_with_1_mol_per_L_of_etchant": {"ωB97M-V": 2.7, "PBE0-D3(BJ)": 1.8, "r²SCAN-D4": 4.9, "LC-ωPBE-D3(BJ)": 0.7, "ωB97M-V in C-PCM": 2.2}, "log10_of_the_dilute_rate_constant_from_the_separate_reactants_by_ωB97M-V_L_per_mol_s": 2.7}, {"celsius": 80, "barrier_by_ωB97M-V_kJ_per_mol": 73.0, "log10_of_the_rate_per_second_with_1_mol_per_L_of_etchant": {"ωB97M-V": 2.1, "PBE0-D3(BJ)": 1.3, "r²SCAN-D4": 3.9, "LC-ωPBE-D3(BJ)": 0.4, "ωB97M-V in C-PCM": 1.7}}], "another_path": {"mechanism": "associative: the centre takes a new group, and the bond breaks afterwards", "points": ["the reactants' complex", {"point": "saddle 4", "what": "Between the two ends of its descents, Si2–F13 forms and H33 moves from F14 to O1.", "unstable_mode_per_cm": "148i", "that_mode_mostly_changes": ["Si2–F13"], "free_energy_at_25_C_kJ_per_mol": {"ωB97M-V": 44.1, "PBE0-D3(BJ)": 51.3, "r²SCAN-D4": 39.3, "LC-ωPBE-D3(BJ)": 55.3, "ωB97M-V in C-PCM": 47.6}, "energy_without_thermal_terms_by_ωB97M-V_kJ_per_mol": -35.8, "centre": "Si2", "centre's_charge": 1.93, "centre's_neighbours": [{"atoms": "Si2–O5", "group": "O(Si), which leaves", "length_ang": 1.639, "bond_order": 0.69, "charge": -1.01, "hydrogen_bonds_accepted": 0}, {"atoms": "Si2–O1", "group": "OH", "length_ang": 1.676, "bond_order": 0.64, "charge": -0.86, "hydrogen_bonds_accepted": 1, "angle_from_the_leaving_atom": 102}, {"atoms": "Si2–O3", "group": "OH", "length_ang": 1.643, "bond_order": 0.75, "charge": -0.91, "hydrogen_bonds_accepted": 0, "angle_from_the_leaving_atom": 115}, {"atoms": "Si2–O4", "group": "OH", "length_ang": 1.64, "bond_order": 0.75, "charge": -0.91, "hydrogen_bonds_accepted": 0, "angle_from_the_leaving_atom": 116}, {"atoms": "Si2–F13", "group": "F", "length_ang": 2.339, "bond_order": 0.16, "charge": -0.66, "hydrogen_bonds_accepted": 1, "angle_from_the_leaving_atom": 80}], "other_changing_bonds": [{"atoms": "O1–H33", "length_ang": 1.41, "bond_order": 0.25}, {"atoms": "F14–H33", "length_ang": 1.015, "bond_order": 0.55}]}, {"point": "intermediate 3", "what": "an adduct", "molecules": "Si₅H₁₃O₇F + F⁻ + 3 H₂O", "free_energy_at_25_C_kJ_per_mol": {"ωB97M-V": 25.5, "PBE0-D3(BJ)": 30.8, "r²SCAN-D4": 17.1, "LC-ωPBE-D3(BJ)": 33.1, "ωB97M-V in C-PCM": 27.2}, "energy_without_thermal_terms_by_ωB97M-V_kJ_per_mol": -71.6, "centre": "Si2", "centre's_charge": 1.92, "centre's_neighbours": [{"atoms": "Si2–O5", "group": "O(Si), which leaves", "length_ang": 1.666, "bond_order": 0.64, "charge": -1.01, "hydrogen_bonds_accepted": 0}, {"atoms": "Si2–O1", "group": "OH", "length_ang": 1.663, "bond_order": 0.72, "charge": -0.91, "hydrogen_bonds_accepted": 0, "angle_from_the_leaving_atom": 119}, {"atoms": "Si2–O3", "group": "OH₂", "length_ang": 1.847, "bond_order": 0.43, "charge": -0.74, "hydrogen_bonds_accepted": 0, "angle_from_the_leaving_atom": 89}, {"atoms": "Si2–O4", "group": "OH", "length_ang": 1.661, "bond_order": 0.73, "charge": -0.91, "hydrogen_bonds_accepted": 0, "angle_from_the_leaving_atom": 117}, {"atoms": "Si2–F13", "group": "F", "length_ang": 1.726, "bond_order": 0.49, "charge": -0.63, "hydrogen_bonds_accepted": 0, "angle_from_the_leaving_atom": 92}]}, {"point": "saddle 5", "what": "Between the two ends of its descents, H18 moves from O1 to O16, H32 moves from O15 to F14 and H34 moves from O16 to O15.", "unstable_mode_per_cm": "598i", "that_mode_mostly_changes": ["O16–H34", "O15–H34"], "free_energy_at_25_C_kJ_per_mol": {"ωB97M-V": 63.5, "PBE0-D3(BJ)": 59.1, "r²SCAN-D4": 43.1, "LC-ωPBE-D3(BJ)": 68.1, "ωB97M-V in C-PCM": 64.5}, "energy_without_thermal_terms_by_ωB97M-V_kJ_per_mol": -21.9, "centre": "Si2", "centre's_charge": 1.9, "centre's_neighbours": [{"atoms": "Si2–O5", "group": "O(Si), which leaves", "length_ang": 1.688, "bond_order": 0.61, "charge": -1.01, "hydrogen_bonds_accepted": 0}, {"atoms": "Si2–O1", "group": "OH", "length_ang": 1.763, "bond_order": 0.55, "charge": -0.89, "hydrogen_bonds_accepted": 1, "angle_from_the_leaving_atom": 88}, {"atoms": "Si2–O3", "group": "OH", "length_ang": 1.686, "bond_order": 0.7, "charge": -0.93, "hydrogen_bonds_accepted": 0, "angle_from_the_leaving_atom": 121}, {"atoms": "Si2–O4", "group": "OH", "length_ang": 1.67, "bond_order": 0.72, "charge": -0.95, "hydrogen_bonds_accepted": 0, "angle_from_the_leaving_atom": 118}, {"atoms": "Si2–F13", "group": "F", "length_ang": 1.75, "bond_order": 0.46, "charge": -0.65, "hydrogen_bonds_accepted": 0, "angle_from_the_leaving_atom": 89}], "other_changing_bonds": [{"atoms": "O1–H18", "length_ang": 1.504, "bond_order": 0.2}, {"atoms": "F14–H32", "length_ang": 1.352, "bond_order": 0.25}, {"atoms": "O15–H32", "length_ang": 1.063, "bond_order": 0.59}, {"atoms": "O15–H34", "length_ang": 1.173, "bond_order": 0.46}, {"atoms": "O16–H18", "length_ang": 1.037, "bond_order": 0.64}, {"atoms": "O16–H34", "length_ang": 1.247, "bond_order": 0.39}]}, "intermediate 1", "saddle 2", "intermediate 2", "saddle 3", "the products' complex"], "barrier_at_25_C_kJ_per_mol": {"ωB97M-V": 63.5, "PBE0-D3(BJ)": 59.1, "r²SCAN-D4": 43.1, "LC-ωPBE-D3(BJ)": 68.1, "ωB97M-V in C-PCM": 64.5}}, "net_reaction": {"about": "That bond's reaction with the neutral reagent, between separate molecules in the continuum with no explicit water, each at 1 mol/L but for water, which is pure. Against eight measured equilibria, ωB97M-V's net reactions are 28 kJ/mol (109%) too favourable for the four in which HF replaces a borate's OH, and 6 (47%) off on average for the rest. Against the NBS tables (Wagman et al., J. Phys. Chem. Ref. Data 11, Suppl. 2, 1982), ωB97M-V in SMD hydrates a lone HF 14 kJ/mol (43%) too weakly, and a water 4 kJ/mol (16%) too strongly, which by itself makes the side with HF too high.", "smiles": "F + O[Si](O)(O)O[Si](O[SiH3])(O[SiH3])O[SiH3] >> O[Si](O)(O)F + O[Si](O[SiH3])(O[SiH3])O[SiH3]", "free_energy_at_25_C_kJ_per_mol": {"ωB97M-V": -29.6, "PBE0-D3(BJ)": -28.5, "r²SCAN-D4": -32.6, "LC-ωPBE-D3(BJ)": -25.2, "CCSD(T)": -31.5, "ωB97M-V in C-PCM": -28.4}, "energy_without_thermal_terms_by_ωB97M-V_kJ_per_mol": -10.3}, "starts_in_the_search": 26477, "series": ["Si(OH)₃ bound to another Si through O, in which what changes is the group that leaves", "Si(OH)₃–OSi(OSiH₃)₃ with each etchant"], "structures_ang": {"the separate cluster": ["O 2.499 -1.456 -1.945", "Si 1.397 -1.575 -0.750", "O 0.870 -3.108 -0.908", "O 1.993 -1.233 0.736", "O 0.191 -0.495 -0.931", "Si -0.558 0.722 -0.145", "O -1.749 1.291 -1.069", "Si -3.353 1.244 -1.456", "O 0.498 1.913 0.140", "Si 2.086 2.360 0.155", "O -1.168 0.174 1.251", "Si -1.183 -1.044 2.364", "H 2.962 -0.613 -2.066", "H 0.193 -3.432 -0.294", "H 2.724 -1.757 1.095", "H -3.588 0.164 -2.443", "H -4.153 0.990 -0.234", "H -3.715 2.553 -2.042", "H 2.843 1.537 -0.818", "H 2.160 3.789 -0.225", "H 2.641 2.169 1.515", "H -0.151 -0.790 3.395", "H -0.915 -2.336 1.688", "H -2.525 -1.067 2.987"], "the reactants' complex": ["O -3.298 -1.153 -0.048", "Si -1.980 -0.685 0.803", "O -1.853 -1.611 2.131", "O -2.101 0.905 1.108", "O -0.705 -0.989 -0.182", "Si 0.182 -0.415 -1.404", "O -0.501 -0.792 -2.820", "Si -1.787 -1.503 -3.575", "O 0.325 1.205 -1.295", "Si -0.539 2.570 -1.684", "O 1.660 -1.059 -1.282", "Si 3.195 -1.007 -1.902", "F 0.255 -1.371 3.618", "F 0.073 0.622 4.778", "O -0.263 2.173 2.524", "O 2.169 -1.067 1.777", "O 2.031 1.600 1.107", "H -4.177 -0.995 0.325", "H -1.049 -1.530 2.714", "H -1.403 1.375 1.656", "H -1.400 -1.737 -4.984", "H -2.957 -0.597 -3.514", "H -2.109 -2.788 -2.913", "H 0.093 3.207 -2.862", "H -0.490 3.485 -0.525", "H -1.936 2.199 -2.001", "H 3.579 0.400 -2.158", "H 3.237 -1.779 -3.165", "H 4.097 -1.615 -0.900", "H 1.845 -1.470 0.956", "H -0.156 1.704 3.377", "H 0.587 2.016 2.043", "H 1.456 -1.221 2.442", "H 0.160 -0.292 4.271", "H 1.630 1.567 0.221", "H 2.131 0.649 1.363"], "saddle 1": ["O 0.967 -2.420 0.852", "Si 1.124 -1.033 1.767", "O 0.787 -1.115 3.372", "O 2.770 -0.892 1.858", "O 0.697 0.333 0.948", "Si -0.679 0.822 0.248", "O -0.210 2.116 -0.648", "Si -0.924 3.455 -1.302", "O -1.276 -0.241 -0.843", "Si -2.318 -1.534 -0.819", "O -1.817 1.378 1.259", "Si -2.595 0.966 2.659", "F 3.757 -0.514 -0.646", "F -1.135 -1.260 1.700", "O 0.761 -0.525 -2.900", "O 2.370 1.482 -1.884", "O 2.252 -2.135 -1.478", "H 0.030 -2.659 0.742", "H -0.170 -1.197 3.513", "H 3.220 -0.705 1.004", "H -1.148 4.474 -0.249", "H -0.004 3.988 -2.331", "H -2.222 3.088 -1.918", "H -1.612 -2.801 -0.524", "H -2.834 -1.624 -2.208", "H -3.455 -1.314 0.095", "H -3.316 2.198 3.069", "H -1.644 0.613 3.735", "H -3.595 -0.102 2.452", "H 1.657 1.791 -1.294", "H 1.624 -1.599 -2.072", "H -0.031 -0.391 -2.342", "H 2.901 0.849 -1.349", "H 3.014 -1.381 -1.111", "H 1.329 0.258 -2.693", "H 1.725 -2.370 -0.661"], "intermediate 1": ["O -0.746 -0.611 -2.432", "Si 0.861 -0.869 -1.976", "O 1.894 0.443 -1.793", "O 1.379 -2.439 -1.698", "O 0.402 -0.725 -0.286", "Si 0.599 0.493 0.748", "O 2.144 0.664 1.224", "Si 3.704 0.429 0.750", "O -0.289 0.179 2.071", "Si -1.446 0.720 3.104", "O 0.054 1.912 0.139", "Si 0.558 3.140 -0.846", "F 1.309 -1.000 -3.662", "F -0.557 -3.426 2.766", "O -2.540 0.790 -0.952", "O -1.268 -2.651 0.591", "O -3.507 -1.130 0.715", "H -0.882 -0.599 -3.390", "H 2.363 0.707 -2.596", "H 1.698 -2.876 -2.500", "H 3.873 -0.889 0.097", "H 4.524 0.460 1.986", "H 4.160 1.512 -0.148", "H -2.117 -0.453 3.707", "H -0.815 1.531 4.174", "H -2.434 1.554 2.380", "H -0.121 4.369 -0.369", "H 2.023 3.326 -0.756", "H 0.151 2.882 -2.245", "H -0.858 -3.082 1.853", "H -1.980 1.405 -0.450", "H -1.897 0.284 -1.513", "H -0.623 -1.974 0.254", "H -2.128 -2.158 0.660", "H -3.208 -0.400 0.112", "H -4.282 -1.517 0.281"], "saddle 2": ["O 1.019 2.259 0.477", "Si 1.285 0.817 1.263", "O 0.018 0.078 2.069", "O 2.742 0.049 1.104", "O 0.611 -0.131 -0.255", "Si -0.699 -1.120 -0.313", "O -2.065 -0.316 0.029", "Si -2.832 0.629 1.143", "O -0.516 -2.426 0.624", "Si -0.129 -2.957 2.137", "O -0.813 -1.659 -1.839", "Si -1.214 -1.272 -3.389", "F 1.808 1.633 2.653", "F 1.733 0.157 -2.295", "O 3.279 -1.711 -1.033", "O -0.315 4.269 1.791", "O 0.218 2.414 -2.178", "H 0.657 2.247 -0.439", "H -0.050 0.293 3.009", "H 2.848 -0.608 0.383", "H -2.890 -0.037 2.463", "H -2.180 1.952 1.257", "H -4.213 0.817 0.638", "H -1.066 -2.421 3.150", "H -0.260 -4.433 2.097", "H 1.267 -2.609 2.482", "H -0.121 -1.703 -4.288", "H -1.431 0.189 -3.514", "H -2.461 -1.987 -3.749", "H 0.767 1.646 -2.445", "H 2.746 -2.520 -0.988", "H 2.806 -1.139 -1.675", "H -0.693 2.128 -2.347", "H -1.207 3.910 1.916", "H 0.173 3.544 1.332", "H 1.178 0.016 -1.271"], "intermediate 2": ["O 0.969 2.610 1.027", "Si 1.387 1.139 1.637", "O 0.251 0.238 2.460", "O 2.789 0.413 1.168", "O 0.477 0.305 0.042", "Si -0.856 -0.663 0.047", "O -2.121 0.086 0.719", "Si -2.733 0.721 2.115", "O -0.538 -2.077 0.770", "Si 0.174 -2.816 2.062", "O -1.237 -0.954 -1.499", "Si -0.836 -1.744 -2.889", "F 2.083 1.798 3.016", "F 1.538 0.536 -2.105", "O 3.008 -1.352 -0.988", "O -0.969 3.077 -0.865", "O -0.071 2.200 -3.295", "H 0.301 2.662 0.302", "H 0.290 0.312 3.423", "H 2.788 -0.239 0.433", "H -2.128 2.040 2.402", "H -4.186 0.899 1.882", "H -2.538 -0.203 3.254", "H -0.533 -2.486 3.320", "H 0.060 -4.274 1.816", "H 1.605 -2.454 2.159", "H 0.464 -2.438 -2.734", "H -0.766 -0.763 -3.996", "H -1.894 -2.739 -3.181", "H -0.718 1.681 -3.796", "H 2.498 -0.730 -1.562", "H 2.433 -2.127 -0.896", "H 0.564 1.530 -2.923", "H -1.783 2.596 -0.655", "H -0.713 2.758 -1.768", "H 0.941 0.457 -0.902"], "saddle 3": ["O 1.050 2.171 0.926", "Si 1.222 0.610 1.393", "O -0.089 -0.167 2.044", "O 2.433 -0.287 0.763", "O 0.083 0.110 -0.411", "Si -1.176 -0.938 -0.454", "O -2.475 -0.325 0.292", "Si -2.998 0.582 1.567", "O -0.762 -2.378 0.166", "Si -0.348 -3.208 1.529", "O -1.581 -1.166 -2.009", "Si -1.147 -1.835 -3.451", "F 1.983 0.953 2.827", "F 1.055 0.752 -2.565", "O 2.617 -1.212 -1.803", "O 1.982 4.371 2.285", "O 0.452 3.083 -1.545", "H 0.738 2.437 0.022", "H -0.093 -0.229 3.010", "H 2.392 -0.656 -0.152", "H -2.258 1.861 1.649", "H -4.429 0.869 1.308", "H -2.885 -0.167 2.838", "H -1.236 -2.850 2.658", "H -0.522 -4.646 1.214", "H 1.066 -2.962 1.888", "H -2.117 -2.905 -3.784", "H 0.214 -2.415 -3.360", "H -1.187 -0.791 -4.499", "H 0.671 2.265 -2.063", "H 2.076 -0.495 -2.224", "H 2.126 -2.028 -1.981", "H -0.489 3.244 -1.709", "H 1.645 3.563 1.830", "H 1.497 4.398 3.123", "H 0.487 0.389 -1.323"], "the products' complex": ["O -0.054 1.808 -2.297", "Si 1.221 0.935 -2.806", "O 0.851 -0.087 -4.011", "O 2.022 0.227 -1.588", "O -1.193 0.510 -0.258", "Si -0.545 0.792 1.206", "O 0.260 2.189 1.155", "Si 1.082 3.480 0.558", "O -1.711 0.907 2.327", "Si -2.426 0.295 3.679", "O 0.454 -0.422 1.633", "Si 1.972 -0.779 2.183", "F 2.237 2.005 -3.450", "F -1.369 -1.859 -1.071", "O -1.363 -1.515 -3.669", "O -1.603 -2.732 1.457", "O 1.244 -2.245 -1.035", "H -0.570 1.402 -1.553", "H 0.008 -0.620 -3.925", "H 1.778 -0.719 -1.366", "H 1.583 4.264 1.711", "H 0.175 4.321 -0.255", "H 2.226 3.026 -0.264", "H -3.719 -0.326 3.309", "H -2.662 1.409 4.626", "H -1.543 -0.718 4.304", "H 2.156 -0.188 3.531", "H 2.995 -0.232 1.264", "H 2.082 -2.251 2.262", "H -1.302 -0.445 -0.586", "H -1.428 -1.659 -2.687", "H -2.158 -1.014 -3.907", "H -0.844 -2.259 1.833", "H -1.575 -2.485 0.503", "H 0.255 -2.167 -1.054", "H 1.465 -2.847 -1.761"], "saddle 4": ["O -1.361 1.943 1.582", "Si 0.076 1.283 1.027", "O 0.777 2.603 0.344", "O 0.648 0.729 2.461", "O -0.443 0.149 -0.036", "Si 0.204 -0.943 -1.053", "O 0.987 -2.132 -0.274", "Si 2.278 -2.454 0.701", "O -1.053 -1.642 -1.818", "Si -2.419 -2.522 -1.569", "O 1.099 -0.268 -2.222", "Si 2.533 0.495 -2.510", "F 2.121 0.378 0.341", "F -2.888 0.697 2.992", "O -4.653 0.537 0.801", "O 4.546 0.960 1.035", "O -3.178 2.621 -0.235", "H -1.980 2.283 0.873", "H 1.631 2.388 -0.064", "H 1.499 0.273 2.359", "H 2.275 -3.929 0.876", "H 3.559 -2.064 0.076", "H 2.129 -1.839 2.039", "H -3.425 -1.708 -0.842", "H -2.110 -3.735 -0.774", "H -2.959 -2.910 -2.891", "H 2.533 1.880 -1.990", "H 2.652 0.564 -3.989", "H 3.681 -0.271 -1.983", "H 5.087 0.213 0.742", "H -4.119 0.466 1.618", "H -4.468 -0.282 0.314", "H -2.218 1.216 2.434", "H 3.618 0.722 0.760", "H -2.880 2.426 -1.137", "H -3.777 1.872 0.009"], "intermediate 3": ["O 2.657 0.868 -1.189", "Si 2.089 0.327 0.277", "O 2.623 -1.356 -0.268", "O 3.051 0.112 1.614", "O 0.520 -0.223 0.379", "Si -0.936 0.459 0.309", "O -1.321 1.229 1.680", "Si -0.688 1.955 3.022", "O -1.022 1.497 -0.948", "Si -0.779 3.094 -1.315", "O -2.006 -0.736 0.038", "Si -3.609 -0.957 -0.322", "F 1.621 1.917 0.758", "F 1.368 -2.111 -2.226", "O -0.379 -3.199 -0.560", "O 1.662 -3.301 1.275", "O -0.293 -0.327 -3.271", "H 2.527 1.816 -1.337", "H 2.380 -2.066 0.396", "H 3.018 0.847 2.242", "H 0.472 1.183 3.522", "H -0.282 3.343 2.708", "H -1.756 1.972 4.048", "H -0.938 3.921 -0.098", "H -1.790 3.474 -2.327", "H 0.580 3.265 -1.877", "H -3.989 -0.081 -1.455", "H -4.431 -0.628 0.865", "H -3.781 -2.379 -0.688", "H 2.137 -1.658 -1.143", "H -0.942 -2.447 -0.305", "H 0.233 -2.820 -1.244", "H 1.366 -2.983 2.141", "H 0.843 -3.334 0.715", "H -0.541 0.289 -2.563", "H 0.339 -0.964 -2.853"], "saddle 5": ["O 1.221 -1.607 1.523", "Si 0.524 -1.928 -0.065", "O 1.529 -3.271 -0.237", "O -1.051 -2.092 0.467", "O 1.049 -0.396 -0.542", "Si 0.513 0.925 -1.260", "O 1.622 1.478 -2.308", "Si 1.909 2.080 -3.813", "O 0.286 2.065 -0.097", "Si -0.346 3.600 -0.023", "O -0.906 0.747 -2.024", "Si -1.818 -0.101 -3.103", "F -0.061 -2.199 -1.693", "F -1.790 -1.890 3.058", "O -1.353 0.452 3.446", "O 0.794 0.748 2.374", "O 0.362 -3.267 3.642", "H 1.006 -0.211 2.040", "H 1.391 -3.725 -1.081", "H -1.226 -1.993 1.429", "H 2.340 3.492 -3.695", "H 2.982 1.280 -4.447", "H 0.672 1.999 -4.628", "H 0.159 4.395 -1.167", "H 0.096 4.191 1.258", "H -1.824 3.533 -0.073", "H -0.964 -0.787 -4.099", "H -2.687 -1.069 -2.399", "H -2.673 0.887 -3.805", "H 1.036 -2.279 2.211", "H -1.273 0.615 4.400", "H -1.570 -0.580 3.313", "H 0.663 1.279 1.560", "H -0.311 0.637 2.942", "H 0.208 -4.195 3.409", "H -0.508 -2.812 3.488"]}, "run_times": ["search by a learned potential (OrbMol-v2) plus a model of solvation, 3 runs (36 atoms): 878 to 992 s each on 32 vCPUs (AMD EPYC, Intel Xeon).", "convergence of saddles, with the descents to their ends, by B3LYP-D4 in C-PCM water, in PySCF, 16 runs (36 atoms): 1,475 to 14,156 s each on 16 vCPUs (AMD EPYC, Intel Xeon).", "relaxation of the lowest candidates by B3LYP-D4 in C-PCM water, in PySCF, 7 runs (24 to 36 atoms): 540 to 1,660 s each on 16 vCPUs (AMD EPYC, Intel Xeon).", "vibrations by B3LYP-D4 in C-PCM water, in PySCF, 21 runs (24 to 36 atoms): 475 to 1,868 s each on 32 vCPUs (AMD EPYC, Intel Xeon).", "def2-TZVPD single points in PySCF, in four functionals in SMD water, and in ωB97M-V also in C-PCM and a vacuum, 15 runs (36 atoms): 713 to 1,554 s each on 16 vCPUs (AMD EPYC, Intel Xeon).", "search by a learned potential (OrbMol-v2) plus a model of solvation, 4 runs (12 to 24 atoms): 138 to 505 s each on 16 vCPUs (AMD EPYC).", "relaxation of the lowest candidates by B3LYP-D4 in C-PCM water, in PySCF, 6 runs (2 to 12 atoms): 12 to 130 s each on 4 vCPUs (AMD EPYC, Intel Xeon).", "vibrations by B3LYP-D4 in C-PCM water, in PySCF, 5 runs (2 to 12 atoms): 7 to 189 s each on 4 vCPUs (AMD EPYC, Intel Xeon).", "def2-TZVPD single points in PySCF, in four functionals in SMD water, and in ωB97M-V also in C-PCM and a vacuum, 6 runs (2 to 24 atoms): 11 to 1,009 s each on 4 vCPUs (AMD EPYC, Intel Xeon).", "search by a learned potential (OrbMol-v2) plus a model of solvation, 2 runs (2 to 8 atoms): 11 to 142 s each on 4 vCPUs (AMD EPYC).", "relaxation of the lowest candidates by B3LYP-D4 in C-PCM water, in PySCF (18 atoms): 395 s on 8 vCPUs (AMD EPYC).", "vibrations by B3LYP-D4 in C-PCM water, in PySCF (18 atoms): 315 s on 16 vCPUs (AMD EPYC)."]}